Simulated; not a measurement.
{"formula": "CsK2(O2)3", "space_group": "P6/mmm", "property": "relaxed structure and formation energy", "method": {"name": "r²SCAN", "program": "dft", "known_error": "On oxides and halides in our tests, it missed measured formation enthalpies by 0.07 eV per atom and volumes by 1% on average. Its competing phases and elements may have used any of our builds. Put on one zero, their energies agreed within 0.13 meV per atom in nine of ten, but about one magnetic run in fifty ended in another state."}, "notes": ["A learned potential took the relaxation's first steps, and DFT finished it. No distortion of lower symmetry was looked for, except any that an order of spins or orbitals brings, so the crystal may be unstable against one.", "The hull is built from a list of measured and predicted phases of these elements, in the same method. Most of those were relaxed by a learned potential and then loosely by DFT, which in a few left the potential's cell as it was.", "The formation energy is relative to bcc Cs, bcc K and O₂ molecules.", "Our list of phases has no other structure of this formula, so none was compared.", "A non-collinear magnetic order, of which none was calculated, may be lower.", "Its gap is called direct or indirect in the zone of the magnetic cell, which is twice as large as the crystal's primitive cell and folds its bands.", "Where the moments lie on non-metals, the gap in r²SCAN can be far narrower than a hybrid functional's.", "r²SCAN can choose the wrong magnetic order, or give one to a crystal that really has none."], "caution": "Some of these results are doubtful; see the notes after them.", "values": {"formation_energy_eV_per_atom": -0.899, "energy_above_hull_meV_per_atom": 49, "cohesive_energy_eV_per_atom": 3.06, "band_gap_eV": 0.25, "gap_is_direct": true, "least_direct_gap_eV": 0.25, "density_g_per_cm3": 2.97, "volume_Å3_per_atom": 19.07, "magnetic_order": "antiferromagnetic", "kind_of_order_is_decided_in_this_method": true, "net_moment_μB_per_formula_unit": 0.0, "dimensions_of_bonding": 3, "is_polar": false, "nearest_neighbours_Å": {"O–O": 1.33, "K–O": 2.9, "Cs–O": 2.93}, "neighbours": {"Cs": "6 O at 2.93 Å", "K": "12 O at 2.90 Å", "O": "1 O at 1.33 Å, 4 K at 2.90 Å and 1 Cs at 2.93 Å"}, "shortest_distances_of_other_pairs_Å": {"Cs–Cs": 3.83, "K–K": 3.83}, "lowest_mixture_of_other_formulas": [{"formula": "KO2", "space_group": "Immm", "share_of_atoms": 0.667, "formation_energy_eV_per_atom": -0.945, "structure_is_by_analogy": true}, {"formula": "CsO2", "space_group": "C2/c", "share_of_atoms": 0.333, "formation_energy_eV_per_atom": -0.957, "structure_is_from": "our own calculations"}], "energy_above_that_mixture_meV_per_atom": 49}, "structure": {"cell": {"a": 7.195, "c": 3.828}, "sites": [["Cs", "1a", 0, 0, 0], ["K", "2d", "1/3", "2/3", 0.5], ["O", "6j", 0.4075, 0, 0]], "relaxed_in": "r²SCAN", "before_relaxation": {"source": "a calculated one from the Alexandria database", "space_group": "P6/mmm", "cell": {"a": 7.384, "c": 3.738}, "sites": [["Cs", "1a", 0, 0, 0], ["K", "2d", "1/3", "2/3", 0.5], ["O", "6j", 0.4083, 0, 0]]}}, "notes_on_the_results": {"notes": ["The relaxed crystal is itself among the listed phases, one from Alexandria.", "In its magnetic order, a distortion strains the crystal by up to 0.3% and shifts atoms by up to 0.03 Å, which is averaged out in the structure that is given."]}, "run_times": {"relaxation_and_ground_state": ["The learned potential PET-MAD, first guess at the structure, which DFT may not use (9 atoms): 17 s on 4 vCPUs (AMD EPYC).", "r²SCAN single point, 25 runs: from 4 s (9 atoms, 225 k-points, spin-polarised, light settings) to 74 s (18 atoms, 162 k-points, spin-polarised, light settings) on 4 vCPUs, summing to 10 min.", "r²SCAN single point, 2 runs (18 atoms, spin-polarised): 4 s (8×8×8 k-mesh) and 4 s (512 k-points) on one H100 GPU.", "r²SCAN single point (18 atoms, 512 k-points, spin-polarised): 24 s on 16 vCPUs (AMD EPYC).", "r²SCAN relaxation, 3 runs (spin-polarised): from 39 s (9 atoms, 270 k-points, 6 steps) to 3.6 min (18 atoms, 165 k-points, 9 steps) on 4 vCPUs, summing to 5.8 min.", "r²SCAN relaxation, 2 runs (18 atoms, spin-polarised): 13 s (135 k-points, 6 steps) and 30 s (72 k-points, 7 steps) on 16 vCPUs (AMD EPYC).", "r²SCAN single point with band energies (18 atoms, 8×8×8 k-mesh, bands at 91 k-points, spin-polarised): 32 s on 16 vCPUs (Intel Xeon).", "r²SCAN single point with band energies (18 atoms, 8×8×8 k-mesh, bands at 4 k-points, spin-polarised): 71 s on 4 vCPUs (Intel Xeon 6975P-C).", "Together these used 96 vCPU-minutes and 8 s of an H100."]}}